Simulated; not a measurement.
{"series": "A molecule breaks one of a surface atom's bonds (the etchant: H₂O; the surface: amorphous Si₂N₂O with 1.7 NH₂, 3.4 OH and 3.4 NH per nm²; the site: 2; the bond: to *O (a back bond); the atom's end groups: (OH)₂; the atom's bonds to the solid: 2; the earlier steps: 1 × H₂O)", "what_changes": "the proton's relay", "about": "These values are gathered from the members' own records, and the series may have further members that aren't given here. A pair of members is compared in the methods that have both. The methods disagree on it if two put it in opposite orders, each by more than any stated margin, and it's otherwise too close to tell if one is within that margin. Signs are counted likewise. A percentage is null where the mean size is within the margin. Agreement between methods doesn't show that they're right.", "quantities": [{"quantity": "the barrier from the lowest earlier minimum on the surface to the saddle, in eV", "methods_and_checks": ["Plane-wave PAW DFT on slabs in VASP 6.6.1, with no zero-point terms. A learned potential proposed the structures, r²SCAN+rVV10 converged them, and any other method is a single point on those. Where 17 saddles from the same search were set against experiments, mostly for small molecules on silicon and metals, r²SCAN+rVV10's energy from the gas was off by 0.38 eV on average (70% of their mean size), and too low in 16. Against seven measured activation energies of eliminations from silanes, halodisilanes and germanes in the gas, r²SCAN+rVV10 with zero-point terms was off by 0.18 eV on average (8%), and missed our mark on the changes between like reactions (0.28 eV off, or about 100% of their mean size). On those molecules ωB97M-V (7%) and CCSD(T) (5%) met our marks. The highest step of one atom's removal didn't predict the measured activation energies of eight whole etches of Si and SiO₂, and missed our mark. Three of those, all by halogens or their atoms, had a stage for which no path to a stable product was found, and the other five were off by 0.8 eV on average (about 80%). These checks, and any counts of repeated searches, are from calculations in our DFT code, another code. The quickest 26 of 28 steps that were searched afresh in both codes had the same sort of outcome, though in one a search found only a part of the path. Their r²SCAN+rVV10 barriers and other energies differed by a mean 0.018 eV (under 2%), and by at most 0.05 eV but for two reaction energies (0.13 and 0.28 eV), whose searches probably found different products. The other 2 weren't compared. RPBE has no dispersion term, so can put a state that dispersion binds, as it does a large adsorbed molecule, far too high. The methods' agreement is therefore also counted without it."], "members": [{"member": "H₂O", "note": "Its own record lists a doubt.", "r²SCAN+rVV10": 1.38, "HSE06-D3(BJ)": 1.42, "rev-vdW-DF2": 1.36, "RPBE": 1.74}, {"member": "a group of the surface", "note": "Its own record lists a doubt.", "r²SCAN+rVV10": 1.16, "HSE06-D3(BJ)": 1.18, "rev-vdW-DF2": 1.06, "RPBE": 1.24}, {"member": "none", "note": "Its own record lists a doubt.", "r²SCAN+rVV10": 1.54, "HSE06-D3(BJ)": 1.64, "rev-vdW-DF2": 1.4, "RPBE": 1.54}], "agreement": {"margin": 0.03, "all methods but RPBE": {"on_each_member's_sign": {"agree": 3, "disagree": 0}, "on_each_pair's_order": {"agree": 3, "disagree": 0}}, "all methods": {"on_each_member's_sign": {"agree": 3, "disagree": 0}, "on_each_pair's_order": {"agree": 2, "disagree": 1}}, "HSE06-D3(BJ) against r²SCAN+rVV10": {"on_each_member's_sign": {"agree": 3, "disagree": 0}, "on_each_pair's_order": {"agree": 3, "disagree": 0}, "mean_difference": 0.0533, "mean_absolute_difference_as_percent_of_the_mean_size": 3.9, "mean_absolute_difference_in_changes_between_members_as_percent_of_their_mean_size": 21.1}, "rev-vdW-DF2 against r²SCAN+rVV10": {"on_each_member's_sign": {"agree": 3, "disagree": 0}, "on_each_pair's_order": {"agree": 3, "disagree": 0}, "mean_difference": -0.0867, "mean_absolute_difference_as_percent_of_the_mean_size": 6.4, "mean_absolute_difference_in_changes_between_members_as_percent_of_their_mean_size": 31.6}, "RPBE against r²SCAN+rVV10": {"on_each_member's_sign": {"agree": 3, "disagree": 0}, "on_each_pair's_order": {"agree": 2, "disagree": 1}, "mean_difference": 0.147, "mean_absolute_difference_as_percent_of_the_mean_size": 10.8, "mean_absolute_difference_in_changes_between_members_as_percent_of_their_mean_size": 94.7}}}, {"quantity": "the largest rise on the whole way from the reactants to the products, any desorption included, in eV", "methods_and_checks": ["Plane-wave PAW DFT on slabs in VASP 6.6.1, with no zero-point terms. A learned potential proposed the structures, r²SCAN+rVV10 converged them, and any other method is a single point on those. Where 17 saddles from the same search were set against experiments, mostly for small molecules on silicon and metals, r²SCAN+rVV10's energy from the gas was off by 0.38 eV on average (70% of their mean size), and too low in 16. Against seven measured activation energies of eliminations from silanes, halodisilanes and germanes in the gas, r²SCAN+rVV10 with zero-point terms was off by 0.18 eV on average (8%), and missed our mark on the changes between like reactions (0.28 eV off, or about 100% of their mean size). On those molecules ωB97M-V (7%) and CCSD(T) (5%) met our marks. The highest step of one atom's removal didn't predict the measured activation energies of eight whole etches of Si and SiO₂, and missed our mark. Three of those, all by halogens or their atoms, had a stage for which no path to a stable product was found, and the other five were off by 0.8 eV on average (about 80%). These checks, and any counts of repeated searches, are from calculations in our DFT code, another code. The quickest 26 of 28 steps that were searched afresh in both codes had the same sort of outcome, though in one a search found only a part of the path. Their r²SCAN+rVV10 barriers and other energies differed by a mean 0.018 eV (under 2%), and by at most 0.05 eV but for two reaction energies (0.13 and 0.28 eV), whose searches probably found different products. The other 2 weren't compared. RPBE has no dispersion term, so can put a state that dispersion binds, as it does a large adsorbed molecule, far too high. The methods' agreement is therefore also counted without it."], "members": [{"member": "H₂O", "note": "Its own record lists a doubt.", "r²SCAN+rVV10": 1.38, "HSE06-D3(BJ)": 1.42, "rev-vdW-DF2": 1.36, "RPBE": 1.74}, {"member": "a group of the surface", "note": "Its own record lists a doubt.", "r²SCAN+rVV10": 1.16, "HSE06-D3(BJ)": 1.18, "rev-vdW-DF2": 1.06, "RPBE": 1.24}, {"member": "none", "note": "Its own record lists a doubt.", "r²SCAN+rVV10": 1.54, "HSE06-D3(BJ)": 1.64, "rev-vdW-DF2": 1.4, "RPBE": 1.54}], "agreement": {"margin": 0.03, "all methods but RPBE": {"on_each_member's_sign": {"agree": 3, "disagree": 0}, "on_each_pair's_order": {"agree": 3, "disagree": 0}}, "all methods": {"on_each_member's_sign": {"agree": 3, "disagree": 0}, "on_each_pair's_order": {"agree": 2, "disagree": 1}}, "HSE06-D3(BJ) against r²SCAN+rVV10": {"on_each_member's_sign": {"agree": 3, "disagree": 0}, "on_each_pair's_order": {"agree": 3, "disagree": 0}, "mean_difference": 0.0533, "mean_absolute_difference_as_percent_of_the_mean_size": 3.9, "mean_absolute_difference_in_changes_between_members_as_percent_of_their_mean_size": 21.1}, "rev-vdW-DF2 against r²SCAN+rVV10": {"on_each_member's_sign": {"agree": 3, "disagree": 0}, "on_each_pair's_order": {"agree": 3, "disagree": 0}, "mean_difference": -0.0867, "mean_absolute_difference_as_percent_of_the_mean_size": 6.4, "mean_absolute_difference_in_changes_between_members_as_percent_of_their_mean_size": 31.6}, "RPBE against r²SCAN+rVV10": {"on_each_member's_sign": {"agree": 3, "disagree": 0}, "on_each_pair's_order": {"agree": 2, "disagree": 1}, "mean_difference": 0.147, "mean_absolute_difference_as_percent_of_the_mean_size": 10.8, "mean_absolute_difference_in_changes_between_members_as_percent_of_their_mean_size": 94.7}}}, {"quantity": "the saddle's energy from the gas, in eV", "methods_and_checks": ["Plane-wave PAW DFT on slabs in VASP 6.6.1, with no zero-point terms. A learned potential proposed the structures, r²SCAN+rVV10 converged them, and any other method is a single point on those. Where 17 saddles from the same search were set against experiments, mostly for small molecules on silicon and metals, r²SCAN+rVV10's energy from the gas was off by 0.38 eV on average (70% of their mean size), and too low in 16. Against seven measured activation energies of eliminations from silanes, halodisilanes and germanes in the gas, r²SCAN+rVV10 with zero-point terms was off by 0.18 eV on average (8%), and missed our mark on the changes between like reactions (0.28 eV off, or about 100% of their mean size). On those molecules ωB97M-V (7%) and CCSD(T) (5%) met our marks. The highest step of one atom's removal didn't predict the measured activation energies of eight whole etches of Si and SiO₂, and missed our mark. Three of those, all by halogens or their atoms, had a stage for which no path to a stable product was found, and the other five were off by 0.8 eV on average (about 80%). These checks, and any counts of repeated searches, are from calculations in our DFT code, another code. The quickest 26 of 28 steps that were searched afresh in both codes had the same sort of outcome, though in one a search found only a part of the path. Their r²SCAN+rVV10 barriers and other energies differed by a mean 0.018 eV (under 2%), and by at most 0.05 eV but for two reaction energies (0.13 and 0.28 eV), whose searches probably found different products. The other 2 weren't compared. RPBE has no dispersion term, so can put a state that dispersion binds, as it does a large adsorbed molecule, far too high. The methods' agreement is therefore also counted without it."], "members": [{"member": "H₂O", "note": "Its own record lists a doubt.", "r²SCAN+rVV10": -0.11, "HSE06-D3(BJ)": 0.08, "rev-vdW-DF2": -0.03, "RPBE": 0.72}, {"member": "a group of the surface", "note": "Its own record lists a doubt.", "r²SCAN+rVV10": 0.37, "HSE06-D3(BJ)": 0.43, "rev-vdW-DF2": 0.3, "RPBE": 0.81}, {"member": "none", "note": "Its own record lists a doubt.", "r²SCAN+rVV10": 0.74, "HSE06-D3(BJ)": 0.88, "rev-vdW-DF2": 0.64, "RPBE": 1.11}], "agreement": {"margin": 0.03, "all methods but RPBE": {"on_each_member's_sign": {"agree": 2, "disagree": 1}, "on_each_pair's_order": {"agree": 3, "disagree": 0}}, "all methods": {"on_each_member's_sign": {"agree": 2, "disagree": 1}, "on_each_pair's_order": {"agree": 3, "disagree": 0}}, "HSE06-D3(BJ) against r²SCAN+rVV10": {"on_each_member's_sign": {"agree": 2, "disagree": 1}, "on_each_pair's_order": {"agree": 3, "disagree": 0}, "mean_difference": 0.13, "mean_absolute_difference_as_percent_of_the_mean_size": 32.0, "mean_absolute_difference_in_changes_between_members_as_percent_of_their_mean_size": 15.3}, "rev-vdW-DF2 against r²SCAN+rVV10": {"on_each_member's_sign": {"agree": 2, "disagree": 0, "too_close_to_tell": 1}, "on_each_pair's_order": {"agree": 3, "disagree": 0}, "mean_difference": -0.03, "mean_absolute_difference_as_percent_of_the_mean_size": 20.5, "mean_absolute_difference_in_changes_between_members_as_percent_of_their_mean_size": 21.2}, "RPBE against r²SCAN+rVV10": {"on_each_member's_sign": {"agree": 2, "disagree": 1}, "on_each_pair's_order": {"agree": 3, "disagree": 0}, "mean_difference": 0.547, "mean_absolute_difference_as_percent_of_the_mean_size": 134.4, "mean_absolute_difference_in_changes_between_members_as_percent_of_their_mean_size": 54.1}}}, {"quantity": "the adsorption energy, in eV", "methods_and_checks": ["Plane-wave PAW DFT on slabs in VASP 6.6.1, with no zero-point terms. A learned potential proposed the structures, r²SCAN+rVV10 converged them, and any other method is a single point on those. Where 17 saddles from the same search were set against experiments, mostly for small molecules on silicon and metals, r²SCAN+rVV10's energy from the gas was off by 0.38 eV on average (70% of their mean size), and too low in 16. Against seven measured activation energies of eliminations from silanes, halodisilanes and germanes in the gas, r²SCAN+rVV10 with zero-point terms was off by 0.18 eV on average (8%), and missed our mark on the changes between like reactions (0.28 eV off, or about 100% of their mean size). On those molecules ωB97M-V (7%) and CCSD(T) (5%) met our marks. The highest step of one atom's removal didn't predict the measured activation energies of eight whole etches of Si and SiO₂, and missed our mark. Three of those, all by halogens or their atoms, had a stage for which no path to a stable product was found, and the other five were off by 0.8 eV on average (about 80%). These checks, and any counts of repeated searches, are from calculations in our DFT code, another code. The quickest 26 of 28 steps that were searched afresh in both codes had the same sort of outcome, though in one a search found only a part of the path. Their r²SCAN+rVV10 barriers and other energies differed by a mean 0.018 eV (under 2%), and by at most 0.05 eV but for two reaction energies (0.13 and 0.28 eV), whose searches probably found different products. The other 2 weren't compared. RPBE has no dispersion term, so can put a state that dispersion binds, as it does a large adsorbed molecule, far too high. The methods' agreement is therefore also counted without it."], "members": [{"member": "H₂O", "note": "Its own record lists a doubt.", "r²SCAN+rVV10": -1.49, "HSE06-D3(BJ)": -1.34, "rev-vdW-DF2": -1.39, "RPBE": -1.02}, {"member": "a group of the surface", "note": "Its own record lists a doubt.", "r²SCAN+rVV10": -0.8, "HSE06-D3(BJ)": -0.75, "rev-vdW-DF2": -0.77, "RPBE": -0.43}, {"member": "none", "note": "Its own record lists a doubt.", "r²SCAN+rVV10": -0.8, "HSE06-D3(BJ)": -0.75, "rev-vdW-DF2": -0.77, "RPBE": -0.43}], "agreement": {"margin": 0.03, "all methods but RPBE": {"on_each_member's_sign": {"agree": 3, "disagree": 0}, "on_each_pair's_order": {"agree": 2, "disagree": 0, "too_close_to_tell": 1}}, "all methods": {"on_each_member's_sign": {"agree": 3, "disagree": 0}, "on_each_pair's_order": {"agree": 2, "disagree": 0, "too_close_to_tell": 1}}, "HSE06-D3(BJ) against r²SCAN+rVV10": {"on_each_member's_sign": {"agree": 3, "disagree": 0}, "on_each_pair's_order": {"agree": 2, "disagree": 0, "too_close_to_tell": 1}, "mean_difference": 0.0833, "mean_absolute_difference_as_percent_of_the_mean_size": 8.1, "mean_absolute_difference_in_changes_between_members_as_percent_of_their_mean_size": 14.5}, "rev-vdW-DF2 against r²SCAN+rVV10": {"on_each_member's_sign": {"agree": 3, "disagree": 0}, "on_each_pair's_order": {"agree": 2, "disagree": 0, "too_close_to_tell": 1}, "mean_difference": 0.0533, "mean_absolute_difference_as_percent_of_the_mean_size": 5.2, "mean_absolute_difference_in_changes_between_members_as_percent_of_their_mean_size": 10.1}, "RPBE against r²SCAN+rVV10": {"on_each_member's_sign": {"agree": 3, "disagree": 0}, "on_each_pair's_order": {"agree": 2, "disagree": 0, "too_close_to_tell": 1}, "mean_difference": 0.403, "mean_absolute_difference_as_percent_of_the_mean_size": 39.2, "mean_absolute_difference_in_changes_between_members_as_percent_of_their_mean_size": 14.5}}}, {"quantity": "the reaction energy, in eV", "methods_and_checks": ["Plane-wave PAW DFT on slabs in VASP 6.6.1, with no zero-point terms. A learned potential proposed the structures, r²SCAN+rVV10 converged them, and any other method is a single point on those. Where 17 saddles from the same search were set against experiments, mostly for small molecules on silicon and metals, r²SCAN+rVV10's energy from the gas was off by 0.38 eV on average (70% of their mean size), and too low in 16. Against seven measured activation energies of eliminations from silanes, halodisilanes and germanes in the gas, r²SCAN+rVV10 with zero-point terms was off by 0.18 eV on average (8%), and missed our mark on the changes between like reactions (0.28 eV off, or about 100% of their mean size). On those molecules ωB97M-V (7%) and CCSD(T) (5%) met our marks. The highest step of one atom's removal didn't predict the measured activation energies of eight whole etches of Si and SiO₂, and missed our mark. Three of those, all by halogens or their atoms, had a stage for which no path to a stable product was found, and the other five were off by 0.8 eV on average (about 80%). These checks, and any counts of repeated searches, are from calculations in our DFT code, another code. The quickest 26 of 28 steps that were searched afresh in both codes had the same sort of outcome, though in one a search found only a part of the path. Their r²SCAN+rVV10 barriers and other energies differed by a mean 0.018 eV (under 2%), and by at most 0.05 eV but for two reaction energies (0.13 and 0.28 eV), whose searches probably found different products. The other 2 weren't compared. RPBE has no dispersion term, so can put a state that dispersion binds, as it does a large adsorbed molecule, far too high. The methods' agreement is therefore also counted without it. A relay comes back unchanged, so it can't change this energy. Any differences here only show which forms of the surface and the product each case's search found."], "members": [{"member": "H₂O", "note": "Its own record lists a doubt. It's to the lowest product found. The path's own is -0.85 eV in r²SCAN+rVV10.", "r²SCAN+rVV10": -1.02, "HSE06-D3(BJ)": -0.92, "rev-vdW-DF2": -1.01, "RPBE": -1.08}, {"member": "a group of the surface", "note": "Its own record lists a doubt. It's to the lowest product found, which is at another bond or site than the path. The path's own is -0.49 eV in r²SCAN+rVV10.", "r²SCAN+rVV10": -1.04, "HSE06-D3(BJ)": -0.96, "rev-vdW-DF2": -1.06, "RPBE": -1.12}, {"member": "none", "note": "Its own record lists a doubt. It's to the lowest product found. The path's own is -0.74 eV in r²SCAN+rVV10.", "r²SCAN+rVV10": -1.04, "HSE06-D3(BJ)": -0.96, "rev-vdW-DF2": -1.06, "RPBE": -1.13}], "agreement": {"margin": 0.03, "all methods but RPBE": {"on_each_member's_sign": {"agree": 3, "disagree": 0}, "on_each_pair's_order": {"agree": 0, "disagree": 0, "too_close_to_tell": 3}}, "all methods": {"on_each_member's_sign": {"agree": 3, "disagree": 0}, "on_each_pair's_order": {"agree": 0, "disagree": 0, "too_close_to_tell": 3}}, "HSE06-D3(BJ) against r²SCAN+rVV10": {"on_each_member's_sign": {"agree": 3, "disagree": 0}, "on_each_pair's_order": {"agree": 0, "disagree": 0, "too_close_to_tell": 3}, "mean_difference": 0.0867, "mean_absolute_difference_as_percent_of_the_mean_size": 8.4, "mean_absolute_difference_in_changes_between_members_as_percent_of_their_mean_size": null}, "rev-vdW-DF2 against r²SCAN+rVV10": {"on_each_member's_sign": {"agree": 3, "disagree": 0}, "on_each_pair's_order": {"agree": 0, "disagree": 0, "too_close_to_tell": 3}, "mean_difference": -0.01, "mean_absolute_difference_as_percent_of_the_mean_size": 1.6, "mean_absolute_difference_in_changes_between_members_as_percent_of_their_mean_size": null}, "RPBE against r²SCAN+rVV10": {"on_each_member's_sign": {"agree": 3, "disagree": 0}, "on_each_pair's_order": {"agree": 0, "disagree": 0, "too_close_to_tell": 3}, "mean_difference": -0.0767, "mean_absolute_difference_as_percent_of_the_mean_size": 7.4, "mean_absolute_difference_in_changes_between_members_as_percent_of_their_mean_size": null}}}]}